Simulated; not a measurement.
{"formula": "Sc6GeS4", "space_group": "Cmcm", "property": "electric field gradients and quadrupole couplings", "method": {"name": "r²SCAN", "program": "dft", "known_error": "In our tests on 74 crystals, 83 quadrupole couplings of various elements lay typically 10% from the measured ones, and within 25% four times in five, though small ones can be far off."}, "notes": ["The gradients are for atoms at rest. Vzz is the tensor's principal value of largest size. A coupling is the size of eQVzz/h, for the isotope's tabulated quadrupole moment Q (Stone, IAEA, INDC(NDS)-0833, 2021). A site's number counts its element's sites in the structure's order."], "caution": "Some of these results are doubtful; see the notes after them.", "values": {"sites": {"Sc1": {"Vzz_1e21_V_per_m2": -1.64, "asymmetry": 0.06, "Vzz_axis": "towards a neighbouring S", "isotope": "45Sc", "quadrupole_coupling_size_MHz": 8.7, "highest_NQR_line_MHz": 1.86}, "Sc2": {"Vzz_1e21_V_per_m2": -1.12, "asymmetry": 0.05, "Vzz_axis": "along a", "isotope": "45Sc", "quadrupole_coupling_size_MHz": 5.97, "highest_NQR_line_MHz": 1.28}, "Sc3": {"Vzz_1e21_V_per_m2": 0.7, "asymmetry": 0.31, "Vzz_axis": "towards a neighbouring S", "isotope": "45Sc", "quadrupole_coupling_size_MHz": 3.73, "highest_NQR_line_MHz": 0.792}, "Sc4": {"Vzz_1e21_V_per_m2": -1.5, "asymmetry": 0.06, "Vzz_axis": "at 32° to its shortest bond (to S)", "isotope": "45Sc", "quadrupole_coupling_size_MHz": 7.98, "highest_NQR_line_MHz": 1.71}, "Ge": {"Vzz_1e21_V_per_m2": 7.31, "asymmetry": 0.86, "isotope": "73Ge", "quadrupole_coupling_size_MHz": 34.6, "highest_NQR_line_MHz": 5.41}, "S1": {"Vzz_1e21_V_per_m2": -1.4, "asymmetry": 0.23, "isotope": "33S", "quadrupole_coupling_size_MHz": 2.34, "highest_NQR_line_MHz": 1.18}, "S2": {"Vzz_1e21_V_per_m2": -0.9, "asymmetry": 0.56, "isotope": "33S", "quadrupole_coupling_size_MHz": 1.51, "highest_NQR_line_MHz": 0.792}}}, "structure": {"cell": {"a": 3.714, "b": 12.057, "c": 18.427}, "sites": [["Sc", "4a", 0, 0, 0], ["Sc", "4c", 0, 0.1688, 0.25], ["Sc", "8f", 0, 0.273, 0.5862], ["Sc", "8f", 0, 0.4529, 0.1656], ["Ge", "4c", 0, 0.8327, 0.25], ["S", "8f", 0, 0.0899, 0.125], ["S", "8f", 0, 0.3618, 0.0417]], "relaxed_in": "r²SCAN", "starting_structure": "a calculated one from the Alexandria database"}, "ground_state": {"method": "r²SCAN", "program": "dft", "energy_above_hull_meV_per_atom": 14, "magnetic_order": "none"}, "notes_on_the_results": {"notes": ["At Sc1, a coarser mesh of k-points changes the gradient by 5%.", "At Sc3, a coarser mesh of k-points changes the gradient by 12%.", "At Ge, S1 and S2, a coarser mesh of k-points may change the gradient by up to a quarter, or by 0.04 × 10²¹ V/m² where it is small.", "Where the asymmetry is near 1, Vzz's sign and axis say little."]}, "run_times": {"this_property": ["r²SCAN single point with electric field gradients, 2 runs (22 atoms): 20 s (216 k-points) and 33 s (576 k-points) on 16 vCPUs (AMD EPYC)."]}}